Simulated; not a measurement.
{"step": "IrO(CH2CHCH2)* → Ir(CH2CHCH2)* + O*", "face": "Ir(111)", "about": "Part of a network of reactions for the thermal atomic layer deposition of Ir on itself. The slab was cut from the crystal at rev-vdW-DF2's lattice (a = 3.859 Å), and is 11.1 Å thick, with its lowest 67% of atoms held. In rev-vdW-DF2's tests of this slab with Cl, CO and an adatom, a finer k-mesh than the energies' moved an energy of adsorption by up to 0.02 eV (1.0%), a wider cell (where the site was the same) by 0.05 eV (2.3%), and more held layers by 0.06 eV (2.9%), where the percentages are of those energies' mean size.", "method": "Plane-wave PAW DFT in our DFT code. rev-vdW-DF2 made the structures and vibrations, from starts that learned potentials proposed, and r²SCAN+rVV10, optB88-vdW and RPBE are single points on those structures. optB88-vdW is close kin to rev-vdW-DF2, so their agreement shows little, and RPBE has no dispersion, so it binds large fragments too weakly. A star marks what is adsorbed. Each fragment is alone in its cell on a clean face, where a film that grows is crowded and rough. Energies are electronic, with no zero-point energy unless they say so. The slab is Ir96, with its lowest 64 atoms held, in a cell of 1.03 nm² by 30 Å, with a dipole correction. Its k-mesh is 2×2 shifted for structures and 3×3 shifted for energies, which are extrapolated from a Gaussian smearing of 0.2 eV. Each energy had a search for lower electronic states. rev-vdW-DF2's also tested for a magnet, and the other methods have spin only where it found one. Wavenumbers are with the slab held still, so by the reduced mass the stretch of a bond to one of its atoms is too low, by up to about half where that atom is much the lighter. Reactants and products are each at their lowest found, and apart, from runs that aren't among those timed here. Atoms count as bonded within 1.22 times the sum of their covalent radii plus 0.1 Å, and hollows of different stacking aren't told apart.", "search": "The learned potential PET-MAD began 18 scans and 40 guesses with the bonds half made, and refined the lowest, which it also tried at 24 other places. Another learned potential climbed from 32 copies of the lowest tops. DFT tried 4 of the lowest paths, and a lower one may exist. Moves between sites and conformers are taken to be faster than the step. One calculator jumped between all these structures, which is the likely cause of any warning on its trajectory's energy.", "known_errors": ["Against 15 barriers of small molecules on Ru, Rh, Ir and NiAl, derived from measurements (three are those of functionals that match molecular beams, one of them RPBE), the mean absolute error was 0.41 eV (46% of the mean size) in rev-vdW-DF2, 0.50 (55%) in r²SCAN+rVV10, 0.35 (39%) in optB88-vdW and 0.16 (18%) in RPBE. On average rev-vdW-DF2 put the 7 from the gas 0.56 eV (77%) too low, the 5 splittings on the surface 0.29 eV (31%) too low and the 3 recombinations 0.28 eV (22%) too high. In rev-vdW-DF2, 29 differences between them of over 0.2 eV (0.87 on average) were 58% off, and 86% had the right sign. So rev-vdW-DF2 missed our pass mark (0.2 eV and 25%, with differences under 50% off and 85% right in sign). RPBE met it. Trends between faces are barely tested. No measured case had a halogen, a precursor or a large ligand, or was on Mo or a silicide.", "In all 26 whole reactions that were checked against tabulated enthalpies (of metal halides, carbonyls and RuO₄), all four methods put the way from the gaseous precursor to the film too far uphill, by a mean 1.6 to 1.9 eV a molecule (47% to 57% of the mean size). Their spread doesn't show this error, and how it's shared among the steps is unknown.", "A random 162 steps were searched again on PET-MAD alone, about three times as hard and from another seed. In rev-vdW-DF2 its top was over 0.1 eV lower (about 14% of a typical barrier) in 24, and that much higher in 11. Only 10 of the lower ones were converged saddles that lead to the products, and those were at most 0.5 eV lower.", "As a test of the program alone, VASP made r²SCAN+rVV10 single points on the same structures for 1099 steps of smaller fragments without spin. Its barriers differed from our DFT code's by a mean 0.004 eV (0.6% of their mean size), and by at most 0.03."], "outcome": "The top is a saddle that was converged on DFT's forces, with a negative curvature along its mode. DFT relaxations from its two sides gave the structures before and after it. Those could stop at 0.05 eV/Å, so either may be a shelf and no true minimum.", "top_above_the_reactants_eV": {"rev-vdW-DF2": 0.45, "r²SCAN+rVV10": 0.4, "optB88-vdW": 0.42, "RPBE": 0.33, "range": "0.12 eV, 30% of their mean size (0.05 eV without RPBE)"}, "reaction_energy_eV": {"rev-vdW-DF2": -0.18, "r²SCAN+rVV10": -0.25, "optB88-vdW": -0.18, "RPBE": -0.36, "range": "0.18 eV, 74% of their mean size (0.07 eV without RPBE)", "signs": "agree"}, "rates": {"about": "By transition-state theory, at kT/h over the highest in free energy of the top and the two sides, with no tunnelling, diffusion or count of equivalent paths. Where two fragments meet, a constant is per site, and is to be multiplied by both coverages. The adsorbate's atoms vibrate harmonically on a rigid slab, with imaginary modes and those under 50 cm⁻¹ raised to that, which understates the entropy of what is loosely bound.", "°C": [200, 300, 400], "forward": {"rev-vdW-DF2_zero_point_change_to_the_top_eV": -0.01, "rev-vdW-DF2_prefactor_over_the_top_at_300_°C_per_s": "1.2e+13", "log10_rate_constant_per_s": {"rev-vdW-DF2": [8.5, 9.3, 9.9], "r²SCAN+rVV10": [8.9, 9.7, 10.3], "optB88-vdW": [8.8, 9.6, 10.1], "RPBE": [9.7, 10.3, 10.8], "range": [1.2, 1.0, 0.9], "range_without_RPBE": [0.4, 0.4, 0.4]}}, "backward": {"rev-vdW-DF2_zero_point_change_to_the_top_eV": -0.02, "rev-vdW-DF2_prefactor_over_the_top_at_300_°C_per_s": "6.3e+12", "log10_rate_constant_per_s": {"rev-vdW-DF2": [6.4, 7.5, 8.3], "r²SCAN+rVV10": [6.1, 7.3, 8.1], "optB88-vdW": [6.6, 7.7, 8.5], "RPBE": [5.7, 6.9, 7.8], "range": [0.9, 0.8, 0.7], "range_without_RPBE": [0.5, 0.4, 0.4]}}}, "in_rev-vdW-DF2": {"apart": {"IrO(CH2CHCH2)*": "Ir to 3 Ir; C to 1 Ir (×2)", "Ir(CH2CHCH2)*": "Ir to 3 Ir", "O*": "O to 3 Ir"}, "along_the_path": {"before": {"eV_against_the_top_on_the_structures_mesh": -0.25, "parting_Ir1–O10_Å": 2.01, "bonded": "Ir to 3 Ir; O to 2 Ir"}, "top": {"eV_against_the_top_on_the_structures_mesh": 0.0, "parting_Ir1–O10_Å": 2.43, "bonded": "Ir to 3 Ir; O to 3 Ir"}, "after": {"eV_against_the_top_on_the_structures_mesh": -0.48, "parting_Ir1–O10_Å": 3.3, "bonded": "Ir to 3 Ir; O to 3 Ir"}}, "at_the_top": {"bonds_to_the_slab_Å": {"Ir1–Ir(s)": [2.53, 2.6, 2.73], "O10–Ir(s)": [2.05, 2.07, 2.35]}, "own_bonds_Å": {"Ir1–C2": 2.12, "Ir1–C5": 2.14, "C2–C5": 1.44, "Ir1–C7": 2.14, "C5–C7": 1.42}, "bader_charge_e": -0.46, "bader_charges_e": {"Ir1": 0.34, "C2": -0.09, "C5": -0.06, "C7": -0.12, "O10": -0.8}, "work_function_eV": {"clean": 5.75, "with_it": 4.76}, "d_band_centre_of_the_bonded_atoms_when_clean_eV": -2.13, "largest_move_of_a_slab_atom_Å": 0.09, "wavenumbers_cm-1": "175i 38 65 67 100 115 138 321 364 387 413 469 551 721 775 890 904 925 968 1002 1156 1193 1362 1436 1448 2984 2993 3060 3075 3102", "structure_Å": "Ir1 0.00 0.00 2.12; C2 -1.18 -1.35 3.24; H3 -0.48 -2.02 3.77; H4 -2.00 -1.87 2.74; C5 -1.40 -0.02 3.73; H6 -2.34 0.51 3.56; C7 -0.22 0.65 4.14; H8 0.57 0.10 4.68; H9 -0.23 1.73 4.31; O10 1.23 1.99 1.46; Ir(s) 0.10 -1.80 0.07; Ir(s) -1.35 0.58 0.06; Ir(s) 1.49 0.52 0.05; Ir(s) 0.06 2.95 0.06; Ir(s) 2.83 2.94 0.03"}}, "run_times": ["a search for a fragment's poses with the learned potential PET-MAD (106 atoms): 1,056 s on 16 vCPUs (AMD EPYC).", "a search for a step's saddles with the learned potential PET-MAD (106 atoms): 1,483 s on 16 vCPUs (AMD EPYC).", "rev-vdW-DF2 search for a saddle and its ends in our DFT code, with the learned potential PET-MAD choosing the steps, 2 runs (106 atoms): 1,143 to 2,206 s each on 16 vCPUs (AMD EPYC).", "rev-vdW-DF2 relaxation of a slab in our DFT code (96 atoms): 58 s on 16 vCPUs (AMD EPYC).", "rev-vdW-DF2 single point on a slab in our DFT code, with a search for lower electronic states, 3 runs (96 to 106 atoms): 37 to 767 s each on 16 vCPUs (AMD EPYC).", "r²SCAN+rVV10 single point on a slab in our DFT code, with a search for lower electronic states, 2 runs (96 to 106 atoms): 276 to 447 s each on 16 vCPUs (AMD EPYC).", "optB88-vdW single point on a slab in our DFT code, with a search for lower electronic states, 2 runs (96 to 106 atoms): 70 to 103 s each on 16 vCPUs (AMD EPYC).", "RPBE single point on a slab in our DFT code, with a search for lower electronic states, 2 runs (96 to 106 atoms): 52 to 96 s each on 16 vCPUs (AMD EPYC).", "searches for saddles and their ends with a learned potential, and not DFT (106 atoms): 20 s on one shared H100.", "rev-vdW-DF2 force constants of an adsorbate by finite differences in our DFT code, 2 runs (106 atoms): 1,160 to 1,555 s each on 16 vCPUs (AMD EPYC)."]}